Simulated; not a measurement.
{"title": "La dissolved in RuAl", "series": ["Guests in RuAl, on the Al site", "Guests in RuAl, on the Ru site", "La in intermetallic compounds, on a host atom's site"], "method": "Plane-wave PAW DFT in our DFT code, in a neutral periodic cell of the ideal crystal, of fixed size, at 0 K, with no zero-point energy or spin–orbit coupling. The learned potential PET-MAD-S 1.6 proposed starting structures, and gives none of the values. r²SCAN relaxed them with quicker settings: a 2×2×2 k-mesh, a smearing of 0.2 eV, coarser grids, larger cores for a host's late metals, and plane waves that fade out around 390 eV. r²SCAN's energies are single points at those structures, on a 5×5×5 mesh (interpolated from a coarser one) with that cutoff at 450 eV and a search for lower electronic and magnetic states, and are extrapolated from a smearing of 0.1 eV to none. PBEsol, RPBE and optB86b-vdW gave single points on the coarse mesh, with spin only where r²SCAN has moments and with those structures stretched to each one's own lattice, and take r²SCAN's correction for the mesh.", "definitions": "A solution energy is that of putting one guest atom in the crystal, and is positive where that costs energy. The guest comes from double hexagonal close-packed La. A removed host atom goes to a reservoir at either of two limits. Each is where the host meets that pure element (hexagonal close-packed Ru; face-centred cubic Al) or, if that comes first, where the other element's vacancies cost nothing. Each method has its own limits, which are named as in r²SCAN. These are outer bounds, which ignore antisites, the host's other compounds and any that the guest would form. A relaxation volume is by how much the defect would swell a free crystal, from the cell's pressure. The strain energy is roughly what that swelling would take off the solution energy, and hasn't been taken off. A route's highest saddle includes the making of any vacancy, and so is its activation energy in equilibrium, along its easiest direction. Routes and sites that aren't listed aren't compared, and may be lower.", "known_errors": "These solution energies haven't been checked against measurements. In compounds, activation energies were on average 51% off the measured ones, and 9 of 10 were too high. That misses our mark for the values. In tests, a final mesh 1.6 times as dense moved 9 solution energies by 0.03 eV on average (0.9% of their size, and 0.06 eV at most). Cells of twice the size moved 15 solution energies by 0.05 eV on average (1.4% of their size, and 0.19 eV at most). VASP in our DFT code's place moved 9 solution energies by 0.01 eV on average (0.3% of their size, and 0.03 eV at most).", "doubts": ["Some of these results are doubtful; see the notes after them."], "host": {"name": "RuAl", "structure": "CsCl type", "space_group": "Pm-3m (221)", "r²SCAN lattice constants, Å": [2.983, 2.983, 2.983], "r²SCAN bulk modulus, GPa": 220, "supercell": "108 sites, at least 12.66 Å from their images", "formation energy, eV per atom": {"r²SCAN": -0.71, "PBEsol": -0.63, "RPBE": -0.63, "optB86b-vdW": -0.63}, "r²SCAN mean Bader charges, e": {"Ru": -2.12, "Al": 2.12}, "r²SCAN chemical potentials, in eV from the pure elements'": {"Ru-rich": {"Ru": 0.0, "Al": -1.42}, "Al-rich": {"Ru": -1.42, "Al": 0.0}}}, "sites": {"on the Ru site": {"solution energy, eV": {"against pure Ru": {"r²SCAN": 2.95, "PBEsol": 2.88, "RPBE": 2.82, "optB86b-vdW": 2.76}, "Ru-rich": {"r²SCAN": 2.95, "PBEsol": 2.88, "RPBE": 2.82, "optB86b-vdW": 2.76}, "Al-rich": {"r²SCAN": 1.53, "PBEsol": 1.63, "RPBE": 1.55, "optB86b-vdW": 1.5}}, "agreement": "r²SCAN, PBEsol, RPBE and optB86b-vdW put its value against pure Ru from 2.76 to 2.95 eV, a spread of 6% of r²SCAN's value.", "in r²SCAN": {"guest's nearest atoms' distances, Å": {"Al": [2.87, 2.87, 2.87, 2.87, 2.87, 2.87, 2.87, 2.87], "Ru": [2.89, 2.9, 2.9, 2.9, 2.9, 2.91]}, "guest's Bader charge, e": 0.74, "guest's Bader volume, Å³": 18.3, "guest's moment, μB": 0.0, "relaxation volume, Å³": 18.3, "those distances in the perfect crystal, Å": {"Al": [2.58, 2.58, 2.58, 2.58, 2.58, 2.58, 2.58, 2.58], "Ru": [2.98, 2.98, 2.98, 2.98, 2.98, 2.98]}, "guest's distance from the site, Å": 0.0, "largest move of a host atom, Å": 0.29, "strain energy of the fixed cell, eV": 0.16, "atoms around the guest (x y z from it, Å)": "Al -1.66 -1.66 1.66; Al 1.66 -1.66 1.66; Al -1.66 -1.66 -1.66; Al 1.66 1.66 1.66; Al 1.66 -1.66 -1.66; Al -1.66 1.66 1.66; Al -1.66 1.66 -1.66; Al 1.66 1.66 -1.66; Ru -2.89 0.00 0.00; Ru 0.00 -2.90 0.00; Ru 2.90 0.00 0.00; Ru 0.00 2.90 0.00; Ru 0.00 0.00 2.90; Ru 0.00 0.00 -2.91"}}, "on the Al site": {"solution energy, eV": {"against pure Al": {"r²SCAN": 3.03, "PBEsol": 2.61, "RPBE": 2.88, "optB86b-vdW": 2.68}, "Ru-rich": {"r²SCAN": 1.61, "PBEsol": 1.36, "RPBE": 1.61, "optB86b-vdW": 1.42}, "Al-rich": {"r²SCAN": 3.03, "PBEsol": 2.61, "RPBE": 2.88, "optB86b-vdW": 2.68}}, "agreement": "r²SCAN, PBEsol, RPBE and optB86b-vdW put its value against pure Al from 2.61 to 3.03 eV, a spread of 14% of r²SCAN's value.", "in r²SCAN": {"guest's nearest atoms' distances, Å": {"Ru": [2.63, 2.63, 2.63, 2.63, 2.63, 2.63, 2.63, 2.63], "Al": [3.09, 3.09, 3.09, 3.09, 3.09, 3.09]}, "guest's Bader charge, e": 0.71, "guest's Bader volume, Å³": 15.7, "guest's moment, μB": 0.0, "relaxation volume, Å³": 12.1, "those distances in the perfect crystal, Å": {"Ru": [2.58, 2.58, 2.58, 2.58, 2.58, 2.58, 2.58, 2.58], "Al": [2.98, 2.98, 2.98, 2.98, 2.98, 2.98]}, "guest's distance from the site, Å": 0.0, "largest move of a host atom, Å": 0.11, "strain energy of the fixed cell, eV": 0.07, "atoms around the guest (x y z from it, Å)": "Ru -1.52 -1.52 1.52; Ru 1.52 -1.52 1.52; Ru 1.52 -1.52 -1.52; Ru 1.52 1.52 -1.52; Ru -1.52 -1.52 -1.52; Ru -1.52 1.52 -1.52; Ru -1.52 1.52 1.52; Ru 1.52 1.52 1.52; Al 3.09 0.00 0.00; Al 0.00 0.00 3.09; Al 0.00 -3.09 0.00; Al 0.00 3.09 0.00; Al -3.09 0.00 0.00; Al 0.00 0.00 -3.09"}}}, "compared": {"Ru-rich": {"lowest of these sites": {"r²SCAN": "Al site", "PBEsol": "Al site", "RPBE": "Al site", "optB86b-vdW": "Al site"}, "each route's highest saddle over the guest on its lowest site, eV": {"by Ru vacancies": {"r²SCAN": 5.04, "PBEsol": 5.26, "RPBE": 4.58, "optB86b-vdW": 4.89}, "by Al vacancies": {"PBEsol": 5.38, "RPBE": 4.79, "optB86b-vdW": 5.04}}, "lowest of these routes": {"r²SCAN": "by Ru vacancies", "PBEsol": "by Ru vacancies", "RPBE": "by Ru vacancies", "optB86b-vdW": "by Ru vacancies"}}, "Al-rich": {"lowest of these sites": {"r²SCAN": "Ru site", "PBEsol": "Ru site", "RPBE": "Ru site", "optB86b-vdW": "Ru site"}, "each route's highest saddle over the guest on its lowest site, or in a pair with a vacancy where that lies lower, eV": {"by Ru vacancies": {"r²SCAN": 2.86, "PBEsol": 2.97, "RPBE": 2.52, "optB86b-vdW": 2.69}, "by Al vacancies": {"r²SCAN": 8.81, "PBEsol": 8.1, "RPBE": 7.81, "optB86b-vdW": 7.87}}, "such a pair's depth under the lowest site, with its vacancy paid for and with no clusters, eV": {"on Ru sites": {"r²SCAN": 0.6, "PBEsol": 0.48, "RPBE": 0.42, "optB86b-vdW": 0.39}}, "lowest of these routes": {"r²SCAN": "by Ru vacancies", "PBEsol": "by Ru vacancies", "RPBE": "by Ru vacancies", "optB86b-vdW": "by Ru vacancies"}}}, "notes_on_the_results": {"doubts": ["The route by Ru vacancies has doubts, which its own record lists.", "The route by Al vacancies has doubts, which its own record lists."]}, "run_times": ["r²SCAN relaxation of the perfect supercell, in our DFT code (108 atoms): 33 s on 16 vCPUs (AMD EPYC).", "r²SCAN single points at the full cutoff, on the fine mesh with a search for lower electronic states, and on the coarse mesh, in our DFT code, 3 runs (108 atoms): 963 to 1,775 s each on 16 vCPUs (AMD EPYC, Intel Xeon).", "single points in PBEsol, RPBE, optB86b-vdW, in our DFT code, 3 runs (108 atoms): 70 to 345 s each on 8 vCPUs (AMD EPYC, Intel Xeon).", "relaxations of a reference crystal or molecule in each functional, in our DFT code, 8 runs (1 to 4 atoms): 5 to 47 s each on 8 vCPUs (AMD EPYC).", "a search for single sites' forms with the learned potential PET-MAD-S 1.6, which only proposes structures, 2 runs (108 atoms): 49 to 56 s each on 4 vCPUs (Intel Xeon).", "r²SCAN relaxations of one site, in our DFT code, 2 runs (108 atoms): 47 to 58 s each on 8 vCPUs (Intel Xeon)."]}